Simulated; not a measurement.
{"formula": "V3Cr3Ga2", "space_group": "R32", "property": "surface energy and work function", "of": {"face": "(0 1 -1 2)", "terminations": ["half a plane of VCr, with VCr at 0.88 Å and 2 Ga at 1.70 Å beneath it as cut", "half a plane of VCr, with VCr at 0.88 Å and 2 Ga at 1.70 Å beneath it as cut"]}, "method": {"name": "r²SCAN on a slab", "program": "dft", "known_error": "In our r²SCAN tests on four faces of Fe and Ni, work functions were 0.25 to 1.0 eV too low, and Fe's mean surface energy matched measurement; other magnets' are untested."}, "notes": ["The slab was started in the crystal's magnetic order, and no other was tried at the face.", "The surface stress is rough: in our test on one face of a metal, it went from 0.8 to 1.9 N/m with the mesh and the thickness.", "The moments are sizes, for each element's outermost atoms, however deep those lie. Each is within a sphere whose radius is about 0.4 of its atom's shortest bond, so a change in that bond at the face changes the value by that alone.", "The cut leaves half of one plane on each side, and a face that ends in a whole plane can have very different values.", "The cut breaks 18.3 V–Cr (2.41 to 2.95 Å), 12.2 Cr–Cr (2.91 to 3.07 Å), 12.2 Cr–Ga (2.65 to 2.71 Å), 12.2 V–Ga (2.66 to 2.74 Å) and 12.2 V–V (2.94 to 2.99 Å) bonds per nm², for the two new faces together.", "The slab's two sides end in the same planes, but their atoms may lie differently, so its energy and stress are their means, and any pair of numbers has one for each.", "The slab is bare and stoichiometric. A learned potential (PET-OMat) chose its cut and starting positions, from which r²SCAN relaxed it, with its middle held. A reconstruction may have been missed, and no other thickness was tried.", "The remaining notes are on the crystal's structure and ground state.", "r²SCAN puts the magnetic metals Cr, Fe and Co too low in energy beside many of their compounds, so one that has been made can seem unstable, most of all where that element is among its competing phases.", "r²SCAN can give a metal moments that are too large, or that the real one lacks, and can choose the wrong order.", "r²SCAN's large moments on V made several metals' volumes over 5% too large in our tests."], "values": {"mean_surface_energy_J_per_m2": 2.25, "work_function_eV": [3.96, 3.97], "mean_tensile_surface_stress_averaged_over_directions_N_per_m": 0.5, "outer_atoms_move_out_from_slab_middle_A": [{"V": -0.14, "Cr": -0.22}, {"V": -0.14, "Cr": -0.22}], "moment_within_spheres_of_topmost_atoms_μB": [{"V": 2.0, "Cr": 3.04}, {"V": 2.0, "Cr": 3.04}], "their_moment_within_spheres_in_the_crystal_μB": [{"V": 1.74, "Cr": 2.47}, {"V": 1.74, "Cr": 2.47}]}, "structure": {"cell": {"a": 6.796, "c": 8.357}, "sites": [["V", "9d", 0.7463, 0, 0], ["Cr", "9e", 0.2607, 0, 0.5], ["Ga", "6c", 0, 0, 0.2554]], "relaxed_in": "r²SCAN", "starting_structure": "a calculated one from the Open Quantum Materials Database", "slab": {"atoms": 48, "thickness_A": 10.2, "surface_cell": {"a": 4.81, "b": 13.59, "gamma": 90.0}}}, "ground_state": {"method": "r²SCAN", "program": "dft", "energy_above_hull_meV_per_atom": 42, "magnetic_order": "ferrimagnetic"}, "notes_on_the_results": {"notes": ["Another cut of this face gives 2.23 J/m², as the mean of its two sides.", "Another cut of this face gives 2.35 J/m²."]}, "run_times": {"this_property": ["The learned potential PET-OMat, first guess at the structure, which DFT may not use (8 atoms): 8 s on 4 vCPUs (Intel Xeon).", "The learned potential PET-OMat, screening and relaxations of candidate slabs, 3 runs (at most 96 atoms): from 53 s (1 face) to 2.6 min (12 faces) on 16 vCPUs, summing to 4.5 min.", "r²SCAN relaxation in a fixed cell, 8 runs (spin-polarised, cell with vacuum): from 79 s (24 atoms, 48 k-points, 6 steps) to 10 min (48 atoms, 24 k-points, 5 steps) on 16 vCPUs, summing to 37 min.", "r²SCAN single point, 14 runs (spin-polarised): from 62 s (16 atoms, 896 k-points) to 11 min (48 atoms, 48 k-points, cell with vacuum) on 16 vCPUs, summing to 53 min.", "Together these used 25 vCPU-hours.", "These runs were for 8 cuts of its faces together."]}}